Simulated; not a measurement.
{"formula": "LaPd2O4", "space_group": "I4_1/a", "property": "surface energy and work function", "of": {"face": "(0 0 1)", "terminations": ["half a plane of O, with La at 0.50 Å beneath it as cut", "half a plane of O, with 2 Pd at 0.79 Å beneath it as cut"]}, "method": {"name": "r²SCAN on a slab", "program": "dft", "known_error": "In our r²SCAN tests on four faces of Fe and Ni, work functions were 0.25 to 1.0 eV too low, and Fe's mean surface energy matched measurement; other magnets' are untested."}, "notes": ["The slab was started in the crystal's magnetic order, and no other was tried at the face.", "The surface stress is rough: in our test on one face of a metal, it went from 0.8 to 1.9 N/m with the mesh and the thickness.", "The cut leaves half of one plane on each side, and a face that ends in a whole plane can have very different values.", "The cut breaks 11.4 La–O (2.47 to 2.57 Å) and 11.4 Pd–O (2.00 to 2.01 Å) bonds per nm², for the two new faces together.", "The slab's two sides differ, so its energy and stress are their means, and any pair of numbers is in the order of the terminations.", "The slab is bare and stoichiometric. A learned potential (PET-OMat) chose its cut and starting positions, from which r²SCAN relaxed it, with its middle held. A reconstruction may have been missed, and no other thickness was tried.", "The remaining notes are on the crystal's structure and ground state.", "Without a U, r²SCAN can turn an insulating oxide or halide with moments into a metal.", "r²SCAN can give a metal moments that are too large, or that the real one lacks, and can choose the wrong order."], "caution": "Some of these results are doubtful; see the notes after them.", "structure": {"origin_choice": 2, "cell": {"a": 5.935, "c": 10.306}, "sites": [["La", "4a", 0, 0.25, 0.125], ["Pd", "8d", 0, 0, 0.5], ["O", "16f", 0.1495, 0.0434, 0.3265]], "relaxed_in": "r²SCAN", "starting_structure": "a calculated one from the Materials Project", "slab": {"atoms": 28, "thickness_A": 10.3, "surface_cell": {"a": 5.94, "b": 5.94, "gamma": 90.0}}}, "values": {"mean_surface_energy_J_per_m2": 1.85, "work_function_eV": [4.3, 5.66], "mean_tensile_surface_stress_averaged_over_directions_N_per_m": -0.5, "outer_atoms_move_out_from_slab_middle_A": [{"O": -0.28}, {"O": -0.12}]}, "ground_state": {"method": "r²SCAN", "program": "dft", "energy_above_hull_meV_per_atom": 0, "magnetic_order": "ferromagnetic", "kind_of_order_is_decided_in_this_method": false}, "notes_on_the_results": {"notes": ["Relaxing forms new Pd–O bonds of 1.98 Å in place of severed ones.", "It moves O atoms by up to 1.3 Å, so the values are of a face that has rearranged, and may no longer end as it was cut.", "Another cut of this face gives 2.01 J/m², as the mean of its two sides.", "Another cut of this face gives 1.84 J/m².", "The remaining notes are on the crystal's structure and ground state.", "The magnetic order is undecided, since the lowest states are too close to rank with confidence."]}, "run_times": {"this_property": ["The learned potential PET-OMat, first guess at the structure, which DFT may not use (14 atoms): 10 s on 4 vCPUs (Intel Xeon).", "The learned potential PET-OMat, screening and relaxations of candidate slabs, 3 runs (at most 96 atoms): from 1.9 min (1 face) to 3.0 min (12 faces) on 16 vCPUs, summing to 6.9 min.", "r²SCAN relaxation in a fixed cell, 5 runs (spin-polarised, cell with vacuum): from 1.8 min (56 atoms, 25 k-points, 6 steps) to 7.9 min (56 atoms, 24 k-points, 7 steps) on 16 vCPUs, summing to 20 min.", "r²SCAN single point, 13 runs (spin-polarised): from 2.2 min (56 atoms, 49 k-points, cell with vacuum) to 9.2 min (56 atoms, 54 k-points, cell with vacuum) on 16 vCPUs (AMD EPYC), summing to 48 min.", "Together these used 20 vCPU-hours.", "These runs were for 5 cuts of its faces together."]}}